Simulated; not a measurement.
{"series": "the reactions of one O vacancy (at O132, a vacancy of O) in a stack of amorphous SiO₂ on β-Ga₂O₃(-201), by the reagent", "what_changes": "the reagent", "about": "These values are gathered from the members' own records, and the series may have further members that aren't given here. A pair of members is compared in the methods that have both. The methods disagree on it if two put it in opposite orders, each by more than any stated margin, and it's otherwise too close to tell if one is within that margin. Signs are counted likewise. A percentage is null where the mean size is within the margin. Agreement between methods doesn't show that they're right.", "quantities": [{"quantity": "the barrier from the start, in eV", "methods_and_checks": [{"for": ["H that leaves", "a proton that strips its H"], "about": "Plane-wave PAW DFT, with waves that fade out about a cutoff of 510 eV and end at 561, the one k-point (¼, ¼, ¼) and 0.01 eV of Gaussian smearing. A learned potential proposed each route, and r²SCAN and HSE06 each relaxed its ends and its elastic band, unless a member's note says otherwise. The other hybrids are single points on HSE06's path, and the other functionals on r²SCAN's. Each member has its own lowest route, so the partner atoms can differ, as well as what the series changes. A route has a start and an end. Each is this route's own local minimum, with the reactants or the products side by side, and their lowest form can lie well under it. Against 10 measured activation energies of H₂'s reaction with dangling bonds and of the H's loss, with zero-point terms, HSE06 was 0.35 eV off on average (16% of their size). That missed our marks, but beat predicting no change between like cases. The others' mean misses were: HISS 0.36 eV (17%), r²SCAN 0.39 eV (18%). At the Si and Ge of a channel, its barriers counted from H₂ in the gas were on average 0.33 eV too low (21%), and its energies to free an H atom 0.48 eV too high (18%). Some of the measured barriers count from H₂ dissolved in the oxide, which could move that first error by 0.1 eV (6%) either way. Those are all in Si, SiGe, SiC or SiO₂, and no other material's, passivant's or step's energy was checked. On amorphous SiO₂ on β-Ga₂O₃(-201): In HSE06 the clean stack has filled states on O up to 0.4 eV over the crystal's valence edge, which can take a hole from a defect."}, {"for": ["H₂"], "about": "Plane-wave PAW DFT, with waves that fade out about a cutoff of 510 eV and end at 561, the one k-point (¼, ¼, ¼) and 0.01 eV of Gaussian smearing. A learned potential proposed each route, and r²SCAN and HSE06 each relaxed its ends and its elastic band, unless a member's note says otherwise. The other hybrids are single points on HSE06's path, and the other functionals on r²SCAN's. Each member has its own lowest route, so the partner atoms can differ, as well as what the series changes. A route has a start and an end. Each is this route's own local minimum, with the reactants or the products side by side, and their lowest form can lie well under it. A site alone was relaxed once from the clean stack's structure, with no search for lower forms. Against 10 measured activation energies of H₂'s reaction with dangling bonds and of the H's loss, with zero-point terms, HSE06 was 0.35 eV off on average (16% of their size). That missed our marks, but beat predicting no change between like cases. The others' mean misses were: HISS 0.36 eV (17%), r²SCAN 0.39 eV (18%). At the Si and Ge of a channel, its barriers counted from H₂ in the gas were on average 0.33 eV too low (21%), and its energies to free an H atom 0.48 eV too high (18%). Some of the measured barriers count from H₂ dissolved in the oxide, which could move that first error by 0.1 eV (6%) either way. Those are all in Si, SiGe, SiC or SiO₂, and no other material's, passivant's or step's energy was checked. On amorphous SiO₂ on β-Ga₂O₃(-201): In HSE06 the clean stack has filled states on O up to 0.4 eV over the crystal's valence edge, which can take a hole from a defect."}], "members": [{"member": "H that leaves", "note": "The step is H in the O vacancy → the vacancy + H on a nearby anion, in a cell of charge +1. In HSE06 the program warned that an end may lie above its minimum, which would make the barrier from it too low.", "HSE06": 1.54, "HISS": 1.77, "r²SCAN": 1.56}, {"member": "H₂", "note": "The step is the O vacancy + H₂ → 2 H on its cations. In r²SCAN the start reacted as it relaxed, so it was relaxed again with Ga57–H251, Ga51–H250 and Ga52–H250 held apart, at about a learned potential's distance. It is no minimum, and energies that count from it depend on that distance.", "HSE06": 0.87, "HISS": 0.93, "r²SCAN": 0.81, "r²SCAN+rVV10": 0.84, "RPBE": 1.0}, {"member": "a proton that strips its H", "note": "The step is H in the O vacancy + H on a nearby anion → the vacancy + H₂, in a cell of charge +2. In r²SCAN another route's start, with the reactants placed otherwise, lies 0.31 eV under this one's, so the barrier from there is that much higher.", "HSE06": 1.13, "HISS": 1.14, "r²SCAN": 1.07}], "agreement": {"margin": 0.05, "all methods": {"on_each_member's_sign": {"agree": 3, "disagree": 0}, "on_each_pair's_order": {"agree": 3, "disagree": 0}}, "HISS against HSE06": {"on_each_member's_sign": {"agree": 3, "disagree": 0}, "on_each_pair's_order": {"agree": 3, "disagree": 0}, "mean_difference": 0.1, "mean_absolute_difference_as_percent_of_the_mean_size": 8.5, "mean_absolute_difference_in_changes_between_members_as_percent_of_their_mean_size": 32.8}, "r²SCAN against HSE06": {"on_each_member's_sign": {"agree": 3, "disagree": 0}, "on_each_pair's_order": {"agree": 3, "disagree": 0}, "mean_difference": -0.0333, "mean_absolute_difference_as_percent_of_the_mean_size": 4.0, "mean_absolute_difference_in_changes_between_members_as_percent_of_their_mean_size": 11.9}}}, {"quantity": "the reverse barrier, in eV", "methods_and_checks": [{"for": ["H that leaves", "a proton that strips its H"], "about": "Plane-wave PAW DFT, with waves that fade out about a cutoff of 510 eV and end at 561, the one k-point (¼, ¼, ¼) and 0.01 eV of Gaussian smearing. A learned potential proposed each route, and r²SCAN and HSE06 each relaxed its ends and its elastic band, unless a member's note says otherwise. The other hybrids are single points on HSE06's path, and the other functionals on r²SCAN's. Each member has its own lowest route, so the partner atoms can differ, as well as what the series changes. A route has a start and an end. Each is this route's own local minimum, with the reactants or the products side by side, and their lowest form can lie well under it. Against 10 measured activation energies of H₂'s reaction with dangling bonds and of the H's loss, with zero-point terms, HSE06 was 0.35 eV off on average (16% of their size). That missed our marks, but beat predicting no change between like cases. The others' mean misses were: HISS 0.36 eV (17%), r²SCAN 0.39 eV (18%). At the Si and Ge of a channel, its barriers counted from H₂ in the gas were on average 0.33 eV too low (21%), and its energies to free an H atom 0.48 eV too high (18%). Some of the measured barriers count from H₂ dissolved in the oxide, which could move that first error by 0.1 eV (6%) either way. Those are all in Si, SiGe, SiC or SiO₂, and no other material's, passivant's or step's energy was checked. On amorphous SiO₂ on β-Ga₂O₃(-201): In HSE06 the clean stack has filled states on O up to 0.4 eV over the crystal's valence edge, which can take a hole from a defect."}, {"for": ["H₂"], "about": "Plane-wave PAW DFT, with waves that fade out about a cutoff of 510 eV and end at 561, the one k-point (¼, ¼, ¼) and 0.01 eV of Gaussian smearing. A learned potential proposed each route, and r²SCAN and HSE06 each relaxed its ends and its elastic band, unless a member's note says otherwise. The other hybrids are single points on HSE06's path, and the other functionals on r²SCAN's. Each member has its own lowest route, so the partner atoms can differ, as well as what the series changes. A route has a start and an end. Each is this route's own local minimum, with the reactants or the products side by side, and their lowest form can lie well under it. A site alone was relaxed once from the clean stack's structure, with no search for lower forms. Against 10 measured activation energies of H₂'s reaction with dangling bonds and of the H's loss, with zero-point terms, HSE06 was 0.35 eV off on average (16% of their size). That missed our marks, but beat predicting no change between like cases. The others' mean misses were: HISS 0.36 eV (17%), r²SCAN 0.39 eV (18%). At the Si and Ge of a channel, its barriers counted from H₂ in the gas were on average 0.33 eV too low (21%), and its energies to free an H atom 0.48 eV too high (18%). Some of the measured barriers count from H₂ dissolved in the oxide, which could move that first error by 0.1 eV (6%) either way. Those are all in Si, SiGe, SiC or SiO₂, and no other material's, passivant's or step's energy was checked. On amorphous SiO₂ on β-Ga₂O₃(-201): In HSE06 the clean stack has filled states on O up to 0.4 eV over the crystal's valence edge, which can take a hole from a defect."}], "members": [{"member": "H that leaves", "note": "The step is H in the O vacancy → the vacancy + H on a nearby anion, in a cell of charge +1. In HSE06 the program warned that an end may lie above its minimum, which would make the barrier from it too low.", "HSE06": 1.64, "HISS": 1.66, "r²SCAN": 1.55}, {"member": "H₂", "note": "The step is the O vacancy + H₂ → 2 H on its cations. In r²SCAN the start reacted as it relaxed, so it was relaxed again with Ga57–H251, Ga51–H250 and Ga52–H250 held apart, at about a learned potential's distance. It is no minimum, and energies that count from it depend on that distance.", "HSE06": 2.05, "HISS": 2.32, "r²SCAN": 1.95, "r²SCAN+rVV10": 1.94, "RPBE": 1.64}, {"member": "a proton that strips its H", "note": "The step is H in the O vacancy + H on a nearby anion → the vacancy + H₂, in a cell of charge +2. In r²SCAN another route's start, with the reactants placed otherwise, lies 0.31 eV under this one's, so the barrier from there is that much higher."}]}, {"quantity": "the reaction energy, in eV", "methods_and_checks": [{"for": ["H that leaves", "a proton that strips its H"], "about": "Plane-wave PAW DFT, with waves that fade out about a cutoff of 510 eV and end at 561, the one k-point (¼, ¼, ¼) and 0.01 eV of Gaussian smearing. A learned potential proposed each route, and r²SCAN and HSE06 each relaxed its ends and its elastic band, unless a member's note says otherwise. The other hybrids are single points on HSE06's path, and the other functionals on r²SCAN's. Each member has its own lowest route, so the partner atoms can differ, as well as what the series changes. A route has a start and an end. Each is this route's own local minimum, with the reactants or the products side by side, and their lowest form can lie well under it. Against 10 measured activation energies of H₂'s reaction with dangling bonds and of the H's loss, with zero-point terms, HSE06 was 0.35 eV off on average (16% of their size). That missed our marks, but beat predicting no change between like cases. The others' mean misses were: HISS 0.36 eV (17%), r²SCAN 0.39 eV (18%). At the Si and Ge of a channel, its barriers counted from H₂ in the gas were on average 0.33 eV too low (21%), and its energies to free an H atom 0.48 eV too high (18%). Some of the measured barriers count from H₂ dissolved in the oxide, which could move that first error by 0.1 eV (6%) either way. Those are all in Si, SiGe, SiC or SiO₂, and no other material's, passivant's or step's energy was checked. On amorphous SiO₂ on β-Ga₂O₃(-201): In HSE06 the clean stack has filled states on O up to 0.4 eV over the crystal's valence edge, which can take a hole from a defect."}, {"for": ["H₂"], "about": "Plane-wave PAW DFT, with waves that fade out about a cutoff of 510 eV and end at 561, the one k-point (¼, ¼, ¼) and 0.01 eV of Gaussian smearing. A learned potential proposed each route, and r²SCAN and HSE06 each relaxed its ends and its elastic band, unless a member's note says otherwise. The other hybrids are single points on HSE06's path, and the other functionals on r²SCAN's. Each member has its own lowest route, so the partner atoms can differ, as well as what the series changes. A route has a start and an end. Each is this route's own local minimum, with the reactants or the products side by side, and their lowest form can lie well under it. A site alone was relaxed once from the clean stack's structure, with no search for lower forms. Against 10 measured activation energies of H₂'s reaction with dangling bonds and of the H's loss, with zero-point terms, HSE06 was 0.35 eV off on average (16% of their size). That missed our marks, but beat predicting no change between like cases. The others' mean misses were: HISS 0.36 eV (17%), r²SCAN 0.39 eV (18%). At the Si and Ge of a channel, its barriers counted from H₂ in the gas were on average 0.33 eV too low (21%), and its energies to free an H atom 0.48 eV too high (18%). Some of the measured barriers count from H₂ dissolved in the oxide, which could move that first error by 0.1 eV (6%) either way. Those are all in Si, SiGe, SiC or SiO₂, and no other material's, passivant's or step's energy was checked. On amorphous SiO₂ on β-Ga₂O₃(-201): In HSE06 the clean stack has filled states on O up to 0.4 eV over the crystal's valence edge, which can take a hole from a defect."}], "members": [{"member": "H that leaves", "note": "The step is H in the O vacancy → the vacancy + H on a nearby anion, in a cell of charge +1. In HSE06 the program warned that an end may lie above its minimum, which would make the barrier from it too low.", "HSE06": -0.1, "HISS": 0.11, "r²SCAN": 0.01}, {"member": "H₂", "note": "The step is the O vacancy + H₂ → 2 H on its cations. In r²SCAN the start reacted as it relaxed, so it was relaxed again with Ga57–H251, Ga51–H250 and Ga52–H250 held apart, at about a learned potential's distance. It is no minimum, and energies that count from it depend on that distance.", "HSE06": -1.18, "HISS": -1.39, "r²SCAN": -1.14, "r²SCAN+rVV10": -1.11, "RPBE": -0.64}, {"member": "a proton that strips its H", "note": "The step is H in the O vacancy + H on a nearby anion → the vacancy + H₂, in a cell of charge +2. In r²SCAN another route's start, with the reactants placed otherwise, lies 0.31 eV under this one's, so the barrier from there is that much higher.", "HSE06": 0.5, "HISS": 0.52, "r²SCAN": 0.44}], "agreement": {"margin": 0.05, "all methods": {"on_each_member's_sign": {"agree": 2, "disagree": 1}, "on_each_pair's_order": {"agree": 3, "disagree": 0}}, "HISS against HSE06": {"on_each_member's_sign": {"agree": 2, "disagree": 1}, "on_each_pair's_order": {"agree": 3, "disagree": 0}, "mean_difference": 0.00667, "mean_absolute_difference_as_percent_of_the_mean_size": 24.7, "mean_absolute_difference_in_changes_between_members_as_percent_of_their_mean_size": 25.0}, "r²SCAN against HSE06": {"on_each_member's_sign": {"agree": 2, "disagree": 0, "too_close_to_tell": 1}, "on_each_pair's_order": {"agree": 3, "disagree": 0}, "mean_difference": 0.03, "mean_absolute_difference_as_percent_of_the_mean_size": 11.8, "mean_absolute_difference_in_changes_between_members_as_percent_of_their_mean_size": 10.1}}}]}